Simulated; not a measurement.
{"formula": "NbRhPt4", "space_group": "Cmmm", "property": "relaxed structure and formation energy", "method": {"name": "r²SCAN", "program": "our DFT code", "known_error": "On alloys and other crystals with few anions or none in our tests, it missed measured formation enthalpies by 0.05 eV per atom and volumes by 1.5% on average. Its competing phases and elements may have used one too. Put on one zero, their energies agreed within 0.13 meV per atom in nine of ten, but about one magnetic run in fifty ended in another state."}, "notes": ["A learned potential took the relaxation's first steps, and DFT finished it. No distortion of lower symmetry was looked for, except any that an order of spins or orbitals brings, so the crystal may be unstable against one.", "The values with spin–orbit coupling rest on a further run, with no atom moved and the spins started along c. All the others leave it out. In our tests on six compounds, our DFT code and VASP differed by 0.01 eV per atom on average in the coupling's effect on the formation energy.", "The hull is built from a list of measured and predicted phases of these elements, in the same method. Most of those were relaxed by a learned potential and then loosely by DFT, which in a few left the potential's cell as it was.", "In our tests the cohesive energies of 22 transition metals missed by 0.4 eV per atom on average, and a compound carries its elements' errors in proportion.", "The states at the Fermi level are averaged over about 0.1 eV.", "A label such as Pt1 counts that element's sites, in the structure's order.", "The formation energy is relative to bcc Nb, fcc Rh and fcc Pt.", "Our list of phases has no other structure of this formula, so none was compared."], "caution": "Some of these results are doubtful; see the notes after them.", "values": {"formation_energy_eV_per_atom": -0.533, "energy_above_hull_meV_per_atom": 0, "cohesive_energy_eV_per_atom": 6.3, "band_gap_eV": 0.0, "states_at_fermi_level_per_eV_per_atom": 0.84, "unenhanced_sommerfeld_coefficient_mJ_per_K2_per_mol_of_atoms": 1.97, "density_g_per_cm3": 17.68, "volume_Å3_per_atom": 15.28, "magnetic_order": "ferromagnetic", "kind_of_order_is_decided_in_this_method": false, "net_moment_μB_per_formula_unit": 0.43, "formation_energy_with_spin_orbit_eV_per_atom": -0.518, "band_gap_with_spin_orbit_eV": 0.0, "dimensions_of_bonding": 3, "is_polar": false, "nearest_neighbours_Å": {"Nb–Pt": 2.71, "Rh–Pt": 2.73}, "neighbours": {"Nb": "8 Pt (4 at 2.71 and 4 at 2.77 Å) and 4 Rh at 2.78 Å [cuboctahedron]", "Rh": "8 Pt (4 at 2.73 and 4 at 2.76 Å) and 4 Nb at 2.78 Å [cuboctahedron]", "Pt1": "2 Nb at 2.71 Å, 2 Rh at 2.73 Å and 8 Pt (4 at 2.78, 2 at 2.89 and 2 at 2.93 Å) [cuboctahedron]", "Pt2": "2 Rh at 2.76 Å, 2 Nb at 2.77 Å and 8 Pt (4 at 2.78, 2 at 2.83 and 2 at 2.89 Å) [cuboctahedron]"}, "shortest_distances_of_other_pairs_Å": {"Nb–Nb": 3.91, "Rh–Rh": 3.91}, "lowest_mixture_of_other_formulas": [{"formula": "NbRh2Pt6", "space_group": "P4_2/mnm", "share_of_atoms": 0.45, "formation_energy_eV_per_atom": -0.405, "structure_is_from": "Alexandria"}, {"formula": "NbPt3", "space_group": "Pmmn", "share_of_atoms": 0.4, "formation_energy_eV_per_atom": -0.724, "structure_is_from": "the Materials Project"}, {"formula": "NbRh4Pt4", "space_group": "I4/mmm", "share_of_atoms": 0.15, "formation_energy_eV_per_atom": -0.368, "structure_is_by_analogy": true}], "energy_above_that_mixture_meV_per_atom": -6}, "structure": {"cell": {"a": 3.908, "b": 11.898, "c": 3.942}, "sites": [["Nb", "2a", 0, 0, 0], ["Rh", "2c", 0.5, 0, 0.5], ["Pt", "4i", 0, 0.3416, 0], ["Pt", "4j", 0, 0.1638, 0.5]], "relaxed_in": "r²SCAN", "before_relaxation": {"source": "a guess, made by putting other elements into another crystal's structure, and relaxing or resizing it with learned potentials", "space_group": "Cmmm", "cell": {"a": 3.929, "b": 11.847, "c": 3.943}, "sites": [["Nb", "2a", 0, 0, 0], ["Rh", "2c", 0.5, 0, 0.5], ["Pt", "4i", 0, 0.3416, 0], ["Pt", "4j", 0, 0.1647, 0.5]]}}, "notes_on_the_results": {"notes": ["The relaxed crystal is itself among the listed phases, one built by analogy with a form of Ta₄NbRh.", "The magnetic order is undecided, since the lowest states are too close to rank with confidence. DFT often gives a metal weak moments that the real one lacks, so this one's may not be real.", "Its states at the Fermi level have no value with spin–orbit coupling, since the ground state and the further runs with it and without it don't all have the same net moment, which may or may not be the coupling's doing.", "The moments vanish in a run with spin–orbit coupling, so the magnetic order that is given may exist only without it."]}, "run_times": {"relaxation_and_ground_state": ["The learned potential PET-MAD, first guess at the structure, which DFT may not use (6 atoms): 15 s on 4 vCPUs (Intel Xeon).", "Our DFT code, r²SCAN single point, 11 runs: from 10 s (6 atoms, 324 k-points, light settings) to 70 s (12 atoms, 189 k-points, spin-polarised, light settings) on 4 vCPUs (AMD EPYC), summing to 5.3 min.", "Our DFT code, r²SCAN single point, 2 runs (12 atoms, spin-polarised, light settings): 18 s (270 k-points) and 21 s (200 k-points) on 16 vCPUs (AMD EPYC).", "Our DFT code, r²SCAN relaxation, 3 runs (6 atoms): from 11 s (400 k-points, spin-polarised, 5 steps) to 23 s (972 k-points, spin-polarised, 4 steps) on 16 vCPUs (AMD EPYC), summing to 52 s.", "Our DFT code, r²SCAN single point with band energies (6 atoms, 972 k-points, bands at 375 k-points, spin-polarised): 21 s on 16 vCPUs (AMD EPYC).", "Our DFT code, r²SCAN single point with density of states (6 atoms, 288 k-points, 2,304-point k-mesh for the density of states, spin-polarised): 9 s on 16 vCPUs (AMD EPYC).", "Our DFT code, r²SCAN+SOC single point with density of states, 3 runs (6 atoms, 288 k-points, 2,304-point k-mesh for the density of states): 2.0 to 6.1 min each on 16 vCPUs (AMD EPYC), summing to 10 min.", "Together these used 3.7 vCPU-hours."]}}